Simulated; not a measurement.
{"formula": "Mn5O8", "space_group": "C2/m", "property": "Raman spectrum", "method": {"name": "harmonic modes at Γ, from force constants by displacements in r²SCAN+U, and Raman tensors by perturbation theory in PBEsol, with Placzek's formula for a powder's areas at 532 nm and 300 K, off resonance", "program": "The DFT code, with our own scripts for the modes, their symmetries and their areas", "known_error": "In our tests on 11 magnets with a gap, ten of them with a U, half of 62 measured Raman lines were met within 1.2%, and nine in ten within 3.8%."}, "notes": ["Strongest means of largest area. Widths aren't calculated, and a narrow line may stand taller.", "At third order the DFT code takes a magnet only in a GGA without a U, whose gap is usually far too narrow, and the response may then be several times too large. So the lines' areas, the permittivity and any longitudinal frequency are unsettled, and nothing that rests on them counts as a value.", "Only a few kinds of bond are examined in naming a mode's motion, so it may also stretch others.", "Scattering by magnons is left out.", "The remaining notes are on the crystal's structure and ground state.", "In our tests on oxides, the gap in r²SCAN with a U missed measured ones by 0.5 eV on average, and was about as often too wide as too narrow.", "r²SCAN+U can choose the wrong magnetic order, or give one to a crystal that really has none."], "caution": "Some of these results are doubtful; see the notes after them.", "values": {"lines_allowed_by_symmetry": 18, "strongest_line_cm-1": null, "strongest_line_percent_of_area": null, "strongest_line_efficiency_1e-9_per_cm_per_sr": null, "total_efficiency_1e-9_per_cm_per_sr": null, "lines": [{"frequency_cm-1": 175, "symmetry": "Ag", "area_percent_of_strongest": null, "kinetic_energy_and_motion": "Mn 98%"}, {"frequency_cm-1": 177, "symmetry": "Bg", "area_percent_of_strongest": null, "kinetic_energy_and_motion": "Mn 94%"}, {"frequency_cm-1": 197, "symmetry": "Ag", "area_percent_of_strongest": null, "kinetic_energy_and_motion": "Mn 95%"}, {"frequency_cm-1": 234, "symmetry": "Bg", "area_percent_of_strongest": null, "kinetic_energy_and_motion": "O 59%, Mn 41%"}, {"frequency_cm-1": 277, "symmetry": "Ag", "area_percent_of_strongest": null, "kinetic_energy_and_motion": "O 94%"}, {"frequency_cm-1": 302, "symmetry": "Bg", "area_percent_of_strongest": null, "kinetic_energy_and_motion": "Mn 72%, O 28%"}, {"frequency_cm-1": 316, "symmetry": "Bg", "area_percent_of_strongest": null, "kinetic_energy_and_motion": "Mn 54%, O 46%"}, {"frequency_cm-1": 421, "symmetry": "Ag", "area_percent_of_strongest": null, "kinetic_energy_and_motion": "O 72%, Mn 28%"}, {"frequency_cm-1": 434, "symmetry": "Bg", "area_percent_of_strongest": null, "kinetic_energy_and_motion": "O 96%; stretches Mn–O"}, {"frequency_cm-1": 444, "symmetry": "Ag", "area_percent_of_strongest": null, "kinetic_energy_and_motion": "O 56%, Mn 44%"}, {"frequency_cm-1": 492, "symmetry": "Bg", "area_percent_of_strongest": null, "kinetic_energy_and_motion": "O 81%, Mn 19%; stretches Mn–O"}, {"frequency_cm-1": 503, "symmetry": "Ag", "area_percent_of_strongest": null, "kinetic_energy_and_motion": "O 96%; stretches Mn–O"}, {"frequency_cm-1": 515, "symmetry": "Bg", "area_percent_of_strongest": null, "kinetic_energy_and_motion": "O 92%; stretches Mn–O"}, {"frequency_cm-1": 533, "symmetry": "Ag", "area_percent_of_strongest": null, "kinetic_energy_and_motion": "O 91%"}, {"frequency_cm-1": 595, "symmetry": "Ag", "area_percent_of_strongest": null, "kinetic_energy_and_motion": "O 89%; stretches Mn–O"}, {"frequency_cm-1": 600, "symmetry": "Bg", "area_percent_of_strongest": null, "kinetic_energy_and_motion": "O 91%; stretches Mn–O"}, {"frequency_cm-1": 643, "symmetry": "Ag", "area_percent_of_strongest": null, "kinetic_energy_and_motion": "O 99%; stretches Mn–O"}, {"frequency_cm-1": 694, "symmetry": "Ag", "area_percent_of_strongest": null, "kinetic_energy_and_motion": "O 94%; stretches Mn–O"}], "optical_modes_by_where_symmetry_allows_them": {"Raman": "10Ag + 8Bg", "infrared": "7Au + 11Bu"}, "mean_electronic_permittivity_in_PBEsol": null}, "structure": {"cell": {"a": 10.358, "b": 5.731, "c": 4.876, "beta": 109.28}, "sites": [["Mn", "2a", 0, 0, 0], ["Mn", "4h", 0, 0.2595, 0.5], ["Mn", "4i", 0.2809, 0, 0.8439], ["O", "4i", 0.1026, 0, 0.4073], ["O", "4i", 0.3944, 0, 0.5643], ["O", "8j", 0.1097, 0.2252, 0.8942]], "relaxed_in": "r²SCAN+U (U = 1.7 eV on Mn)", "starting_structure": "a measured one from the Crystallography Open Database"}, "ground_state": {"method": "r²SCAN+U", "program": "dft", "energy_above_hull_meV_per_atom": 0, "magnetic_order": "antiferromagnetic", "kind_of_order_is_decided_in_this_method": false}, "notes_on_the_results": {"notes": ["By the unsettled areas, the line of largest area, at 694 cm⁻¹ and of symmetry Ag, has an efficiency of 39620 × 10⁻⁹ per cm and steradian, and 36% of the area of all the lines. Together, they have 109761 × 10⁻⁹ per cm and steradian.", "In the vibration at 694 cm⁻¹, with the largest move of an atom taken as 0.1 Å, the first-order changes of length include −0.08 to +0.10 Å for Mn–O (1.85 to 2.11 Å long, and changing most at 2.07).", "For the three strongest lines by the unsettled areas, the sites with at least 15% of the kinetic energy are: O2 (68%) and O3 (20%) in the Ag line at 694 cm⁻¹; O1 (71%) and O3 (20%) in the Ag line at 533 cm⁻¹; O3 (75%) and O2 (19%) in the Ag line at 643 cm⁻¹. An element's sites are numbered in the structure's order.", "With a least direct gap of only 0.42 eV in PBEsol, the Raman strengths are rough, and in our test a gap of 1.2 eV gave ZnO the wrong strongest line. They grow fast as a gap narrows, so any error in the gap shows in them, and a laser of 2.33 eV that is near the real gap, or above it, gives other strengths, by resonance.", "A separate calculation of its harmonic spectrum, by frozen waves, found no imaginary mode at its own wavevectors."]}, "run_times": {"this_property": ["r²SCAN+U finite-difference Γ-point phonons with their ground state (26 atoms, 60 k-points, spin-polarised): 22 min on 16 vCPUs (AMD EPYC).", "PBEsol single point (26 atoms, 36 k-points, spin-polarised): 14 s on 4 vCPUs (Intel Xeon).", "PBEsol single point (26 atoms, 144 k-points, spin-polarised): 10 s on 16 vCPUs (AMD EPYC).", "PBEsol DFPT Raman tensors and χ⁽²⁾ with their ground state (26 atoms, 60 k-points, 480-point k-mesh for the field's response in a reduced basis, spin-polarised): 3.3 h on 32 vCPUs (Intel Xeon).", "PBEsol single point with band energies, 2 runs (26 atoms, 144 k-points, spin-polarised): 37 s (bands at 25 k-points) and 42 s (bands at 152 k-points) on 16 vCPUs (Intel Xeon).", "Together these used 111 vCPU-hours."]}}